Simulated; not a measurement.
{"formula": "MoAl2", "space_group": "Cmcm", "property": "optical response and colour of a metal", "method": {"name": "r²SCAN", "program": "dft", "known_error": "In our tests on 21 metals, its reflectance near 633 nm missed the measured one by 4 percentage points in the median, but by 19 to 28 in copper, TiN and AuAl₂, and in an earlier test by 38 in VN."}, "notes": ["The spectrum is that of independent particles, without local fields or spin–orbit coupling. The free electrons' damping isn't calculated, but taken as 0.1 eV. The transitions between bands are smeared by 0.1 eV, and their lifetimes, which would smooth peaks and dips, are left out.", "A reflectance is a flat surface's at normal incidence, and the colour is that of its mirror reflection in daylight. They and ε are means over polarisations. The film is free-standing and has that mean ε, and the sunlight is AM1.5G. The sphere is far smaller than the wavelength, and a value for a range is a mean over photon energy. The dip is the lowest clear local minimum from 390 to 750 nm, and its place is only rough.", "The lowest plasmon is taken as the first energy at which ε₁ rises through zero with an ε₂ under 2, or under 5 if that zero is sharp. The strongest peak of energy loss can lie far higher. Over 8 eV ε₁ often grazes zero, so the plasmon can be many eV wide, and another zero could have counted. Its energy hasn't been tested against measurement."], "structure": {"cell": {"a": 3.686, "b": 13.293, "c": 3.678}, "sites": [["Mo", "4c", 0, 0.0964, 0.25], ["Al", "4c", 0, 0.4294, 0.25], ["Al", "4c", 0, 0.7477, 0.25]], "relaxed_in": "r²SCAN", "starting_structure": "a calculated one from the Alexandria database"}, "values": {"unscreened_plasma_energy_of_free_electrons_eV": 1.96, "least_unscreened_plasma_energy_over_polarisations_eV": 1.75, "polarisation_of_plasmon_and_onset": "along c", "lowest_plasmon_eV": 18.88, "interband_onset_eV": null, "reflectance_percent": {"450 nm": 50, "550 nm": 46, "633 nm": 43, "650 nm": 43}, "permittivity_at_633_nm": {"ε1": 16, "ε2": 14}, "dip_in_reflectance": {"wavelength_nm": 670, "reflectance_percent": 43}, "interband_ε2": {"0.5 eV": 13, "0.75 eV": 23, "1 eV": 18, "1.25 eV": 14, "1.5 eV": 13, "2 eV": 14, "3 eV": 16, "5 eV": 13}, "colour_CIELAB": {"L*": 73, "a*": -1, "b*": -4, "C*": 4}, "sunlight_absorbed_by_an_opaque_piece_percent": 54, "daylight_through_a_10_nm_film_percent": 24, "width_of_hyperbolic_range_eV": 0.0, "absorption_of_a_small_sphere_in_water_um2_per_um3": {"400 to 700 nm": 8.1, "700 to 1350 nm": 3.8}, "mean_interband_ε2_from_800_to_2500_nm": 17}, "ground_state": {"method": "r²SCAN", "program": "dft", "energy_above_hull_meV_per_atom": 33, "magnetic_order": "none"}, "notes_on_the_results": {"notes": ["The free electrons' plasma energy is 1.96 eV (2.0 along a, 1.8 along b and 2.1 along c). The plasmon is given for light polarised along c, where the crystal conducts best. That polarisation's ε₁ first rises through zero at 0.33 eV, but with an ε₂ of 39 that is too damped to count as a plasmon. The lowest zero that is sharp, or has little loss, is the plasmon at 18.88 eV.", "Up to 8 eV, the mean ε₂ of the transitions between bands has local peaks of 24 at 0.8 eV, 21 at 2.7 eV and 18 at 5.7 eV. For light polarised along c, the ε₂ of the transitions between bands is already over 1 at 0.3 eV, the lowest energy that is looked at, so no onset is given. A clear window, in which it stays under 1 just above the plasmon, is looked for only where the plasmon lies under 5 eV.", "At 633 nm, by axis, ε is 18 + 14i along a, 19 + 17i along b and 11 + 9.8i along c. Depending on the polarisation, it reflects 45% along a, 47% along b and 37% along c, a contrast of 10 points.", "The absorption of a small sphere of it in water has no strong, clear peak between 0.5 and 5 eV, but rises to 29 μm² per μm³ by 5 eV. The sphere's plasmon needs ε₁ near −3.5 and a small ε₂.", "From 5.49 eV to 6.29 eV, ε₁ is negative for one polarisation and positive for another, and that is the widest of several such stretches. But to count as hyperbolic it has to be larger in size than ε₂ in both, and no such range is 0.05 eV wide. Within that stretch it comes nearest at 5.79 eV, where ε is −5.6 + 15i along a, 8.0 + 21i along b and −3.0 + 15i along c."]}, "run_times": {"this_property": ["r²SCAN single point with independent-particle optics (6 atoms, 672 k-points, 39 empty bands): 4.3 min on 4 vCPUs (AMD EPYC)."]}}